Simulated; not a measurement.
{"material": "amorphous SiO₂/largely crystalline HfO₂ with an oxide layer of 50% Ge and 50% Zr", "family": "dipole layers between amorphous silica and largely crystalline hafnia", "design": {"dopant": "Ge", "codopant": "Zr", "share": 50}, "added_cations_1e14_per_cm2": {"Ge": 3.63, "Zr": 3.63}, "method": "Learned potentials made this structure. NEP89 quenched the two films, and PET-MAD relaxed them, and then, with every mass set to 25 u, melted the middle of the stack at 5000 K, held it at 3200 K for 4.5 ps, cooled it to 1400 K in 9 ps and then to 100 K, and relaxed it. r²SCAN at 500 eV (PAW, Γ point, dipole correction) then relaxed it for up to 12 steps, towards 0.12 eV/Å. Atoms tagged 0 stayed where the potentials put them, and those tagged 2 moved as one body. The undoped stacks' and crystalline oxides' values were calculated beforehand in the DFT code, with the same PAW files. A threshold shift is the vacuum step of a blank, which is the same stack with a layer of HfO₂, less this stack's.", "check_against_measurements": "This method missed its check: for six elements, differences between mean shifts were 0.32 V off, where 0.25 was allowed and predicting no change gives 0.44. That supports a large change's direction, and not its size. The other quantities are unchecked. No measured shift was compared for Ge. No measured shift was compared for Zr.", "limits": "There is no silicon channel, gate metal or fixed charge, and the layer was put at the interface by hand. The potentials have no explicit long-range electrostatics. PET-MAD's energies favour large dipoles more than r²SCAN's do, so it probably exaggerates differences between layers. The slab's free faces can set its gap. The melt's height is fixed by an assumed volume for each oxide, which the added thickness mostly repeats.", "note": "This is one small glass. Its step scatters from glass to glass by 0.6 to 1.2 V, depending on the layer, so only the mean of many is a prediction. A state's shares are as the DFT code divides it among the atoms, and another division would give other shares.", "zero_of_the_shifts": "The blank only adds HfO₂ to HfO₂, which should shift nothing, yet its vacuum step lies 0.26 ± 0.05 V from that of the stack with no layer, for an unknown cause. So the zero of these shifts is unsure by about that much, and those from the blank were mostly more negative than the measured ones. This layer's mean shift is negative from the blank and positive from the stack with no layer, so the calculation doesn't show which way it moves a threshold.", "threshold_shift_of_all_cells_V": {"mean": -0.046, "standard_error": 0.062, "cells": 127, "mean_from_the_stack_with_no_layer": 0.218}, "r2SCAN": {"vacuum_step_hafnia_less_silica_eV": -0.809, "slab_gap_eV": 3.367, "highest_filled_state_shares": {"O": 0.94, "Si": 0.0, "Hf": 0.06, "Ge": 0.0, "Zr": 0.0}, "lowest_empty_state_shares": {"O": 0.38, "Si": 0.02, "Hf": 0.02, "Ge": 0.06, "Zr": 0.52}, "threshold_shift_V": -0.42, "largest_force_left_eV_per_angstrom": 0.061, "dopants": {"Ge": {"effective_coordination_number": 4.1, "oxygen_bond_angstrom": 1.77, "share_of_its_oxygens_on_Si": 0.06, "share_of_its_oxygens_on_Hf": 0.5}, "Zr": {"effective_coordination_number": 4.46, "oxygen_bond_angstrom": 2.021, "share_of_its_oxygens_on_Si": 0.24, "share_of_its_oxygens_on_Hf": 0.35}}, "Si_O_Si_bridges": 43, "oxygens_on_one_Si": 10, "O_O_bonds": 0}, "structure_from_the_learned_potentials": {"cell_angstrom": [10.5, 10.5, 29.0], "elements": "O Si O O Si Si O O O O O Si O Si O Si O O Si O O O O Si Si O Si O Si O Si O O O Si Si O O Si O O O Si O Si O Si Si Si O O O Si Si O O O Si O O O O O O O Si O O O O O O O O O Hf Hf O O O O O O O O Hf O O O O O O O Hf O O O O O O Hf Hf O O O O Hf O Hf Hf O O O Hf Hf O O O O Hf O O O Hf O Hf O O O Hf Hf Hf O Hf O Hf O Hf Hf Hf Hf O O Hf Ge O O O Ge Zr O O Zr O Ge O Zr O O O O O O O O Ge Zr O", "tags": "100000110010011000101101101111001010101110010001001100001110001000001010212211122222122112221212211112211111122111121221112122222222221111221111111111111111111111111111", "positions_angstrom": [[8.328, 9.515, 9.57], [5.124, 1.172, 6.162], [5.323, 3.706, 8.5], [8.865, 1.651, 5.864], [7.66, 2.62, 6.383], [10.136, 1.412, 6.834], [5.27, 9.063, 15.388], [3.577, 0.35, 10.398], [8.237, 4.099, 6.131], [4.528, 6.225, 8.506], [10.448, 8.566, 12.125], [8.641, 9.618, 7.991], [7.549, 8.554, 5.14], [3.218, 0.85, 11.898], [3.332, 2.515, 11.706], [0.167, 6.698, 8.526], [8.772, 8.165, 7.289], [3.753, 8.69, 8.966], [2.807, 9.924, 9.32], [9.89, 0.076, 7.713], [9.3, 4.182, 9.94], [4.327, 0.486, 12.987], [0.75, 8.021, 7.729], [9.605, 7.388, 11.42], [1.415, 9.142, 11.689], [2.434, 0.303, 8.025], [7.21, 8.843, 10.575], [8.052, 7.683, 11.356], [2.389, 3.727, 11.018], [3.513, 4.456, 10.049], [5.025, 7.752, 8.55], [9.002, 6.321, 5.321], [6.044, 2.069, 10.293], [10.246, 2.674, 7.863], [9.957, 2.102, 12.226], [6.013, 2.256, 8.696], [0.891, 2.681, 12.651], [3.163, 4.462, 7.102], [10.266, 2.916, 9.508], [2.008, 4.922, 12.066], [9.145, 1.176, 13.242], [3.552, 1.296, 5.781], [1.809, 5.321, 6.8], [1.79, 0.124, 12.293], [9.44, 5.14, 6.349], [1.423, 5.681, 8.353], [2.34, 0.419, 6.415], [8.604, 4.608, 11.343], [8.935, 7.883, 5.681], [7.305, 10.165, 7.267], [1.485, 9.348, 10.078], [9.126, 3.564, 12.489], [4.047, 4.688, 8.494], [1.264, 8.144, 6.18], [5.156, 1.198, 7.799], [0.493, 4.634, 6.08], [6.155, 8.008, 9.66], [7.808, 1.581, 14.142], [9.825, 1.764, 10.618], [9.471, 5.82, 7.827], [0.996, 1.225, 6.01], [10.416, 8.448, 5.276], [9.532, 5.843, 12.071], [2.024, 6.709, 5.934], [6.22, 2.295, 5.671], [6.49, 9.203, 6.219], [7.465, 2.416, 7.987], [5.609, 8.139, 7.074], [10.291, 7.091, 10.003], [2.268, 9.375, 5.893], [1.302, 3.226, 9.929], [5.518, 10.246, 5.484], [4.425, 4.962, 23.81], [5.63, 4.828, 20.274], [6.909, 10.211, 22.043], [8.384, 3.212, 23.43], [1.599, 6.762, 19.376], [8.49, 9.811, 18.878], [1.691, 6.382, 17.42], [1.66, 3.208, 22.044], [4.427, 8.46, 23.807], [6.906, 3.212, 22.047], [9.632, 3.22, 21.842], [4.428, 1.461, 23.807], [0.227, 8.02, 20.178], [5.794, 4.962, 22.337], [4.385, 10.213, 21.85], [4.878, 9.983, 18.267], [2.825, 8.887, 16.455], [1.66, 6.708, 22.046], [1.985, 1.456, 23.857], [9.679, 1.463, 23.796], [8.547, 2.152, 19.032], [0.546, 4.959, 22.329], [3.216, 1.501, 20.114], [7.239, 8.462, 23.858], [1.984, 4.956, 23.859], [1.591, 9.97, 18.868], [5.842, 8.546, 20.279], [10.426, 3.744, 15.188], [0.393, 4.63, 13.432], [0.549, 8.457, 22.327], [4.381, 6.714, 21.852], [6.972, 6.608, 18.984], [7.118, 0.19, 14.455], [5.025, 3.136, 18.446], [1.22, 3.038, 16.756], [0.332, 1.559, 20.204], [5.71, 9.642, 13.509], [0.55, 1.458, 22.326], [7.24, 1.46, 23.857], [10.382, 8.236, 15.879], [4.531, 4.57, 13.182], [6.694, 10.166, 19.48], [3.608, 3.407, 19.705], [1.985, 8.459, 23.858], [6.198, 1.435, 20.19], [6.908, 6.711, 22.048], [1.662, 10.209, 22.041], [6.874, 3.314, 19.278], [7.417, 4.189, 17.47], [6.607, 9.801, 11.674], [9.678, 4.964, 23.803], [10.078, 3.366, 19.602], [9.68, 8.46, 23.798], [8.385, 6.71, 23.431], [4.38, 3.217, 21.852], [9.632, 6.712, 21.842], [7.238, 4.961, 23.86], [3.13, 3.207, 23.436], [8.386, 10.21, 23.428], [5.797, 1.461, 22.336], [9.635, 10.212, 21.842], [3.132, 10.207, 23.433], [0.393, 5.225, 20.182], [8.852, 6.544, 19.862], [1.831, 3.353, 18.598], [3.279, 10.12, 19.765], [3.132, 6.707, 23.436], [5.798, 8.462, 22.335], [10.316, 0.29, 18.769], [5.441, 4.911, 15.843], [8.414, 4.611, 19.977], [4.871, 6.716, 19.712], [9.132, 7.243, 16.468], [2.475, 8.041, 12.186], [3.203, 5.468, 19.682], [3.198, 8.014, 19.791], [4.028, 4.678, 14.939], [1.713, 7.365, 15.785], [4.87, 7.211, 17.617], [0.885, 6.279, 14.237], [3.693, 6.599, 12.744], [5.19, 7.725, 12.869], [4.499, 8.828, 16.882], [6.729, 2.427, 13.209], [6.596, 6.074, 16.984], [2.757, 3.635, 15.465], [3.406, 6.378, 14.732], [7.016, 4.674, 11.345], [8.533, 5.634, 15.716], [10.037, 3.9, 17.582], [0.381, 1.309, 17.164], [7.497, 7.8, 16.448], [9.602, 6.724, 18.082], [8.817, 3.915, 16.263], [5.663, 3.244, 11.887], [8.108, 2.513, 15.441]]}, "structure_after_r2SCAN": {"cell_angstrom": [10.5, 10.5, 29.0], "elements": "O Si O O Si Si O O O O O Si O Si O Si O O Si O O O O Si Si O Si O Si O Si O O O Si Si O O Si O O O Si O Si O Si Si Si O O O Si Si O O O Si O O O O O O O Si O O O O O O O O O Hf Hf O O O O O O O O Hf O O O O O O O Hf O O O O O O Hf Hf O O O O Hf O Hf Hf O O O Hf Hf O O O O Hf O O O Hf O Hf O O O Hf Hf Hf O Hf O Hf O Hf Hf Hf Hf O O Hf Ge O O O Ge Zr O O Zr O Ge O Zr O O O O O O O O Ge Zr O", "tags": "100000110010011000101101101111001010101110010001001100001110001000001010212211122222122112221212211112211111122111121221112122222222221111221111111111111111111111111111", "positions_angstrom": [[8.361, 9.474, 9.563], [5.124, 1.172, 6.162], [5.323, 3.706, 8.5], [8.865, 1.651, 5.864], [7.66, 2.62, 6.383], [10.136, 1.412, 6.834], [5.357, 8.836, 15.229], [3.588, 0.306, 10.403], [8.237, 4.099, 6.131], [4.528, 6.225, 8.506], [10.502, 8.486, 12.15], [8.641, 9.618, 7.991], [7.549, 8.554, 5.14], [3.274, 0.79, 11.914], [3.416, 2.447, 11.677], [0.167, 6.698, 8.526], [8.772, 8.165, 7.289], [3.753, 8.69, 8.966], [2.798, 9.916, 9.32], [9.89, 0.076, 7.713], [9.384, 4.164, 9.928], [4.415, 0.449, 12.979], [0.75, 8.021, 7.729], [9.626, 7.336, 11.439], [1.459, 9.072, 11.689], [2.434, 0.303, 8.025], [7.233, 8.793, 10.536], [8.078, 7.676, 11.378], [2.403, 3.622, 11.018], [3.503, 4.442, 10.04], [5.025, 7.752, 8.55], [9.002, 6.321, 5.321], [6.075, 1.984, 10.263], [10.246, 2.674, 7.863], [10.055, 2.011, 12.085], [6.013, 2.256, 8.696], [1.013, 2.63, 12.37], [3.163, 4.462, 7.102], [10.331, 2.902, 9.47], [2.065, 4.862, 12.042], [9.339, 0.997, 13.077], [3.552, 1.296, 5.781], [1.809, 5.321, 6.8], [1.875, 0.022, 12.351], [9.44, 5.14, 6.349], [1.423, 5.681, 8.353], [2.34, 0.419, 6.415], [8.656, 4.53, 11.328], [8.935, 7.883, 5.681], [7.305, 10.165, 7.267], [1.475, 9.354, 10.084], [9.214, 3.449, 12.428], [4.047, 4.688, 8.494], [1.264, 8.144, 6.18], [5.156, 1.198, 7.799], [0.493, 4.634, 6.08], [6.191, 7.939, 9.63], [7.985, 1.282, 13.996], [9.863, 1.698, 10.491], [9.471, 5.82, 7.827], [0.996, 1.225, 6.01], [10.416, 8.448, 5.276], [9.54, 5.779, 12.055], [2.024, 6.709, 5.934], [6.22, 2.295, 5.671], [6.49, 9.203, 6.219], [7.465, 2.416, 7.987], [5.609, 8.139, 7.074], [10.296, 7.075, 10.006], [2.268, 9.375, 5.893], [1.383, 3.174, 9.829], [5.518, 10.246, 5.484], [4.526, 4.409, 23.51], [5.709, 4.266, 19.954], [7.01, 9.658, 21.743], [8.485, 2.658, 23.13], [1.701, 6.236, 19.12], [8.523, 9.312, 18.564], [1.808, 6.009, 17.146], [1.76, 2.655, 21.744], [4.528, 7.907, 23.507], [7.007, 2.659, 21.747], [9.733, 2.666, 21.542], [4.528, 0.908, 23.507], [0.32, 7.461, 19.912], [5.895, 4.409, 22.037], [4.486, 9.66, 21.55], [4.955, 9.548, 18.117], [2.94, 8.651, 16.321], [1.76, 6.155, 21.746], [2.086, 0.903, 23.557], [9.78, 0.91, 23.496], [8.685, 1.65, 18.633], [0.647, 4.405, 22.029], [3.313, 1.002, 19.842], [7.34, 7.909, 23.558], [2.085, 4.402, 23.559], [1.55, 9.487, 18.613], [5.958, 7.973, 20.007], [10.53, 3.432, 14.961], [0.463, 4.53, 13.36], [0.65, 7.904, 22.027], [4.482, 6.16, 21.552], [7.051, 6.087, 18.713], [7.325, -0.135, 14.255], [5.16, 2.577, 18.106], [1.34, 2.626, 16.47], [0.397, 1.03, 19.886], [5.763, 9.504, 13.4], [0.65, 0.904, 22.026], [7.341, 0.907, 23.557], [10.436, 8.078, 15.927], [4.642, 4.48, 13.008], [6.766, 9.64, 19.272], [3.766, 2.886, 19.391], [2.086, 7.906, 23.558], [6.348, 0.947, 19.912], [7.009, 6.158, 21.748], [1.763, 9.655, 21.741], [6.981, 2.794, 18.943], [7.536, 3.802, 17.189], [6.57, 9.797, 11.548], [9.779, 4.41, 23.503], [10.175, 2.843, 19.337], [9.78, 7.906, 23.498], [8.486, 6.156, 23.131], [4.48, 2.663, 21.552], [9.733, 6.159, 21.542], [7.338, 4.408, 23.56], [3.231, 2.654, 23.136], [8.486, 9.656, 23.128], [5.898, 0.907, 22.036], [9.736, 9.658, 21.542], [3.233, 9.654, 23.134], [0.489, 4.688, 19.892], [8.938, 6.003, 19.599], [2.016, 2.86, 18.275], [3.226, 9.623, 19.528], [3.232, 6.154, 23.136], [5.898, 7.908, 22.035], [10.307, -0.143, 18.371], [5.427, 4.585, 15.67], [8.5, 4.07, 19.708], [4.952, 6.197, 19.421], [9.215, 6.921, 16.26], [2.531, 7.941, 12.089], [3.305, 4.947, 19.375], [3.278, 7.511, 19.511], [4.027, 4.519, 14.725], [1.761, 7.201, 15.662], [4.975, 6.824, 17.354], [0.8, 6.199, 14.167], [3.792, 6.477, 12.527], [5.277, 7.614, 12.686], [4.612, 8.464, 16.708], [6.9, 2.193, 13.136], [6.726, 5.685, 16.718], [2.728, 3.447, 15.073], [3.429, 6.222, 14.51], [7.072, 4.54, 11.332], [8.656, 5.293, 15.458], [10.202, 3.497, 17.353], [0.489, 0.901, 16.816], [7.569, 7.442, 16.186], [9.65, 6.221, 17.81], [8.966, 3.579, 16.059], [5.765, 3.074, 11.904], [8.305, 2.113, 15.333]]}, "run_times": ["melt and quench of 2 cells with the learned potential PET-MAD, 64 runs (168 atoms): 2,109 to 6,136 s each on 4 vCPUs (AMD EPYC, Intel Xeon).", "r²SCAN relaxation, 128 runs (168 atoms): 109 to 1,569 s each on 16 vCPUs (AMD EPYC, Intel Xeon).", "HSE06 single point, 4 runs (168 atoms): 424 to 1,477 s each on 16 vCPUs (AMD EPYC, Intel Xeon)."]}